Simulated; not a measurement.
{"material": "amorphous Si₁₂Sb₁₁Te₇₇", "family": "chalcogenide glasses", "design": {"Ge": 0, "As": 0, "Sb": 11, "Si": 12, "Ga": 0, "chalcogens": {"Te": 100}}, "nominal_atomic_percent": {"Si": 12, "Sb": 11, "Te": 77.0}, "method": "One small cell of this glass, which a learned potential quenched from the melt. r²SCAN-D3 in the DFT code relaxed the atoms without spin, in a cell whose volume the potential had set, and HSE06 was run on the result. A gap lies between a cell's highest filled and lowest empty levels at Γ. The gap without tail states leaves about four orbitals per hundred atoms out of each band. The formation energy is from the elements' crystals, with no correction. The quench is many orders of magnitude faster than any real melt's, and the glass has no hydrogen or pores, so a deposited film may be denser or lighter. This composition may crystallise or unmix when it is really melted. In tests r²SCAN-D3 lowered the potential's resting cells by 20 to 75 meV/atom, so the potential's structures are approximate. No glass with Sb and without Ge was compared with measurements. In such selenides this potential has given Sb four Se at 2.72 Å, where measured Ge–Ga–Sb–Se glasses have three at 2.58 Å, so this network may be its artefact.", "check_against_measurements": "None of these values has been checked against measurements.", "atoms_in_the_cell": {"Sb": 8, "Si": 10, "Te": 61}, "shows_crystalline_order": false, "formation_energy_ev_per_atom": 0.05, "r2scan_gap_ev": 0.134, "r2scan_gap_without_tail_states_ev": 0.85, "hse06_gap_ev": 0.228, "hse06_gap_without_tail_states_ev": 1.14, "relaxation": {"converged": true, "steps": 21, "energy_change_ev": -2.665, "largest_force_left_ev_per_angstrom": 0.048}, "structure_from_the_learned_potential": {"cubic_cell_side_angstrom": 14.135, "positions_angstrom": {"Sb": [[9.131, 4.861, 4.285], [13.283, 6.595, 6.737], [10.768, 9.054, 8.923], [5.038, 7.082, 9.386], [10.877, 4.924, 9.768], [1.547, 2.587, 11.188], [1.063, 9.612, 4.689], [7.876, 13.076, 6.735]], "Si": [[13.729, 6.38, 0.462], [8.718, 1.322, 9.81], [0.719, 3.155, 2.885], [7.589, 8.644, 3.063], [4.499, 10.212, 1.854], [3.221, 6.047, 12.7], [0.52, 14.079, 8.64], [0.115, 10.645, 6.947], [0.677, 10.178, 0.884], [0.7, 13.369, 12.527]], "Te": [[0.712, 6.344, 12.335], [1.806, 11.933, 8.309], [7.593, 1.413, 3.651], [2.176, 6.664, 6.032], [3.121, 8.581, 7.762], [3.885, 4.206, 11.085], [6.455, 8.93, 0.83], [4.165, 5.557, 0.875], [1.945, 1.755, 1.168], [0.509, 11.784, 2.819], [12.557, 2.153, 3.099], [5.792, 5.029, 4.207], [2.574, 8.557, 1.463], [7.27, 12.883, 0.898], [4.68, 10.753, 4.338], [11.37, 12.102, 13.554], [5.998, 1.963, 6.981], [13.599, 4.628, 8.923], [8.998, 3.162, 2.012], [13.173, 14.014, 10.69], [4.747, 1.957, 2.351], [9.351, 13.095, 9.15], [6.732, 0.31, 12.737], [4.312, 8.184, 11.883], [13.683, 8.829, 8.684], [12.963, 0.425, 6.804], [9.585, 7.128, 2.685], [7.598, 5.133, 10.317], [7.202, 8.944, 9.062], [6.293, 4.724, 6.969], [7.834, 5.543, 12.97], [10.104, 13.651, 1.292], [2.216, 1.788, 8.586], [0.861, 5.66, 2.537], [9.136, 8.357, 12.817], [5.737, 7.883, 4.651], [5.155, 12.185, 7.657], [2.967, 0.286, 12.123], [10.021, 2.684, 8.152], [4.355, 12.236, 0.435], [11.89, 3.384, 12.331], [6.178, 1.494, 9.748], [11.864, 4.095, 5.004], [4.406, 13.757, 4.254], [1.853, 0.302, 5.081], [9.247, 1.595, 12.28], [1.015, 10.865, 12.588], [8.696, 10.915, 3.477], [11.455, 7.734, 11.402], [12.18, 11.947, 6.321], [8.745, 10.401, 6.186], [5.85, 11.123, 10.072], [13.692, 0.265, 0.425], [12.738, 8.709, 0.873], [12.641, 8.509, 4.529], [5.828, 3.484, 0.053], [10.274, 6.738, 7.394], [9.85, 0.419, 5.054], [9.221, 11.122, 12.08], [11.541, 5.054, 0.349], [1.952, 3.117, 5.099]]}}, "structure_relaxed_by_dft": {"cubic_cell_side_angstrom": 14.135, "positions_angstrom": {"Sb": [[9.025, 4.556, 4.43], [13.176, 6.655, 6.659], [10.799, 9.066, 8.896], [5.34, 7.273, 9.484], [10.84, 5.021, 9.739], [1.728, 2.718, 11.023], [1.126, 9.583, 4.424], [7.687, 13.001, 6.939]], "Si": [[13.777, 6.32, 0.472], [8.839, 1.23, 10.001], [0.579, 3.326, 2.732], [7.822, 8.379, 3.312], [4.678, 10.057, 1.745], [3.273, 6.055, 12.573], [0.566, 0.137, 8.528], [0.181, 10.669, 6.666], [0.776, 10.147, 0.782], [0.827, 13.518, 12.453]], "Te": [[0.766, 6.197, 12.326], [1.713, 11.957, 8.392], [6.808, 1.158, 3.407], [2.065, 6.696, 6.317], [3.059, 8.522, 8.121], [3.932, 4.476, 10.72], [6.493, 8.311, 1.182], [3.851, 5.157, 0.727], [1.531, 2.57, 0.499], [0.66, 11.854, 2.594], [12.468, 2.21, 3.09], [5.522, 5.207, 4.431], [2.714, 8.552, 1.14], [7.637, 12.605, 0.932], [4.653, 10.651, 4.246], [11.671, 11.967, 0.054], [6.171, 1.76, 7.09], [13.581, 4.921, 8.882], [8.685, 2.922, 2.175], [13.301, 0.105, 10.636], [4.539, 1.495, 1.743], [9.389, 12.979, 9.233], [6.913, 0.377, 13.095], [4.493, 8.198, 12.014], [13.699, 8.864, 8.485], [13.047, 0.59, 6.689], [9.776, 6.835, 2.936], [7.841, 5.381, 10.458], [7.057, 9.612, 9.465], [6.387, 4.576, 7.012], [8.165, 5.634, 13.099], [10.176, 13.834, 1.514], [2.257, 1.997, 8.366], [0.577, 5.839, 2.807], [9.149, 8.462, 12.864], [6.276, 7.806, 5.286], [4.633, 12.591, 7.563], [3.086, 0.324, 11.979], [10.294, 2.457, 8.404], [4.667, 12.059, 0.315], [12.023, 3.517, 12.049], [6.315, 1.562, 9.848], [11.731, 3.859, 5.181], [4.305, 13.407, 4.247], [1.343, 0.274, 5.102], [9.423, 1.579, 12.464], [0.883, 10.994, 12.493], [8.828, 10.697, 3.72], [11.373, 7.705, 11.359], [12.247, 11.847, 5.879], [8.159, 10.187, 6.439], [5.352, 11.702, 10.104], [13.74, 0.47, 0.269], [12.835, 8.65, 0.811], [12.423, 9.157, 4.658], [5.625, 3.142, 13.928], [10.067, 6.843, 7.337], [9.305, 13.901, 4.856], [10.015, 11.306, 12.156], [11.61, 5.025, 0.189], [2.077, 2.882, 4.744]]}}, "run_times": ["a learned potential's quench at 0.5 K/ps in LAMMPS, 4 melts to a run, 4 runs (400 atoms): 3,813 to 3,825 s each on 4 vCPUs (Intel Xeon).", "a learned potential's quench of 6 small cells in LAMMPS (79 atoms): 218 s on 4 vCPUs (AMD EPYC).", "r²SCAN-D3 relaxation, 6 runs (79 to 81 atoms): 217 to 911 s each on 16 vCPUs (AMD EPYC, Intel Xeon).", "r²SCAN-D3 single point, 6 runs (79 to 81 atoms): 9 to 29 s each on 16 vCPUs (AMD EPYC, Intel Xeon).", "HSE06 single point, 6 runs (79 to 81 atoms): 29 to 92 s each on 16 vCPUs (AMD EPYC, Intel Xeon)."]}